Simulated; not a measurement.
{"formula": "LiTaF6", "space_group": "R-3", "property": "dielectric response", "method": {"name": "r²SCAN perturbation theory, at 0 K", "program": "dft", "known_error": "In our tests against measurements, in r²SCAN, electronic permittivities under 5, in transition metals' compounds, were typically 10% off (4 crystals), and static ones under 20 were 4% off (85, mostly measured at room temperature)."}, "notes": ["The indices and the reflectance, at normal incidence, hold well below the gap and above the vibrations, and the polarisability is by Clausius and Mossotti's relation. A single permittivity is a mean over directions, and the single index and the reflectance follow from the mean electronic permittivity. The principal indices are listed lowest first, and the birefringence is their spread.", "Tensors have x along a and y in the plane of a and b, and a Born tensor is that of the atom at its site's listed position, with a row for each direction of the field.", "The listed frequencies are harmonic, at Γ and transverse, with each degenerate set given once. Stability away from Γ wasn't calculated.", "The values leave out spin–orbit coupling.", "The remaining notes are on the crystal's structure and ground state.", "The gap of a halide in r²SCAN is typically 25 to 35% too narrow, by our tests.", "With spin–orbit coupling a gap in r²SCAN is usually too narrow, so it needn't be nearer the real one than the gap without."], "structure": {"cell": {"a": 5.205, "c": 13.618}, "sites": [["Li", "3a", 0, 0, 0], ["Ta", "3b", 0, 0, 0.5], ["F", "18f", 0.0088, 0.4023, 0.2475]], "relaxed_in": "r²SCAN", "starting_structure": "a calculated one from the Materials Project"}, "values": {"static_permittivity": 6.11, "electronic_permittivity": 2.13, "ionic_permittivity": 3.98, "refractive_index": 1.46, "principal_refractive_indices": [1.457, 1.459, 1.459], "birefringence": 0.002, "reflectance_below_the_gap": 0.035, "electronic_polarisability_Å3_per_formula_unit": 6.94, "static_permittivity_tensor": [[6.02, 0, 0], [0, 6.02, 0], [0, 0, 6.28]], "electronic_permittivity_tensor": [[2.13, 0, 0], [0, 2.13, 0], [0, 0, 2.12]], "born_charges_e": [{"site": "Li", "mean": 1.3, "tensor": [[1.27, -0.17, 0], [0.17, 1.27, 0], [0, 0, 1.36]]}, {"site": "Ta", "mean": 5.09, "tensor": [[5.13, 0.12, 0], [-0.12, 5.13, 0], [0, 0, 5.02]]}, {"site": "F", "mean": -1.06, "tensor": [[-1.04, -0.45, 0.47], [-0.47, -1.09, 0.48], [0.46, 0.48, -1.06]]}], "infrared_active_frequencies_cm-1": [147, 167, 206, 207, 319, 325, 573, 577], "permittivity_that_each_adds": [0.06, 0.03, 0.74, 1.33, 0.81, 0.43, 0.39, 0.18], "other_optical_frequencies_cm-1": [80, 124, 288, 290, 578, 703], "highest_polar_longitudinal_frequency_cm-1": 674}, "ground_state": {"method": "r²SCAN", "program": "dft", "energy_above_hull_meV_per_atom": 0, "magnetic_order": "none"}, "notes_on_the_results": {"notes": ["Of the 3.98 that the ions add to the mean permittivity, 1.33 comes from the vibration at 207 cm⁻¹ (kinetic energy 71% F and 23% Ta), 0.81 from that at 319 cm⁻¹ (90% Li) and 0.74 from that at 206 cm⁻¹ (75% F and 21% Ta). The polar vibrations' mean frequency, weighted by what each adds and taken over inverse squares, is 250 cm⁻¹.", "The lowest optical vibration's kinetic energy is 100% F, and the highest one's 100% F.", "The structure's symmetry forbids piezoelectricity."]}, "run_times": {"this_property": ["r²SCAN DFPT Γ-point phonons, permittivity and Born charges with their ground state (8 atoms, 98 k-points, further k-points of its own for the field's response): 13 s on 16 vCPUs (AMD EPYC)."]}}